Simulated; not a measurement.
{"formula": "BaCoP2O7", "space_group": "P-1", "property": "vacancy", "of": {"defect": "O vacancy", "site": ["O", "2i", 0.2726, 0.6262, 0.0912], "charge": 0}, "method": {"name": "r²SCAN+U (U = 2.3 eV on Co) supercell, relaxed in a fixed cell", "program": "dft", "known_error": ""}, "notes": ["It is in an antiferromagnetic supercell of 88 atoms that repeats every 10.4 Å.", "With a U, the energy of elemental O has a shift that is fitted to measured formation enthalpies.", "In the compound the chemical potential of O is at most its element's, and wherever it is lower, the vacancy costs less by as much.", "Only the neutral defect was calculated, though in a crystal with a gap a charged one may cost less.", "An element's sites are numbered in the order in which the structure lists them.", "The remaining notes are on the crystal's structure and ground state.", "In our tests on oxides, the gap in r²SCAN with a U missed measured ones by 0.5 eV on average, and was about as often too wide as too narrow.", "r²SCAN+U can choose the wrong magnetic order, or give one to a crystal that really has none."], "caution": "Some of these results are doubtful; see the notes after them.", "values": {"formation_energy_with_its_atom_put_in_its_element_eV": 4.42, "element_as": "O₂'s fitted energy", "change_of_net_moment_muB": 0.0}, "structure": {"cell": {"a": 5.337, "b": 7.33, "c": 7.596, "alpha": 102.75, "beta": 91.89, "gamma": 94.03}, "sites": [["Ba", "2i", 0.2037, 0.2761, 0.4316], ["Co", "2i", 0.1975, 0.1157, 0.8958], ["P", "2i", 0.2912, 0.6884, 0.9008], ["P", "2i", 0.2995, 0.7682, 0.2869], ["O", "2i", 0.0722, 0.8867, 0.2999], ["O", "2i", 0.1048, 0.8438, 0.9105], ["O", "2i", 0.2123, 0.52, 0.7554], ["O", "2i", 0.2726, 0.6262, 0.0912], ["O", "2i", 0.2957, 0.6511, 0.4272], ["O", "2i", 0.4394, 0.2278, 0.1059], ["O", "2i", 0.4533, 0.1113, 0.7032]], "relaxed_in": "r²SCAN+U (U = 2.3 eV on Co)", "starting_structure": "a measured one from the Crystallography Open Database"}, "ground_state": {"method": "r²SCAN+U", "program": "dft", "energy_above_hull_meV_per_atom": 0, "magnetic_order": "antiferromagnetic"}, "notes_on_the_results": {"notes": ["Of the sites that DFT relaxed, the cheapest is O4.", "Relaxing moves the nearest atoms: 2 P by 0.17 to 0.43 Å inwards. The distances that shorten by 0.4 Å or more, to under 3.6 Å, are 1 P–P from 2.86 to 2.26 Å, 1 Co–O from 3.36 to 2.44 Å, 2 O–P from 4.06 to 3.30 Å, 1 O–O from 3.98 to 3.15 Å and 1 O–O from 4.36 to 3.53 Å. One further O atom moves by 1.0 Å.", "The crystal's gap in r²SCAN+U is 3.85 eV, and the vacancy leaves no level deep in it, and no free electrons or holes. Its filled levels lie up to about 0.1 eV above the valence band, so any electrons that it frees lie there or lower.", "Taken as a simple anion's, the vacancy frees two electrons. A U can hold them on single atoms, so relaxations were started with them on chosen atoms, and with none chosen. In the lowest, no single atom with a U takes up much of them. Every start ended in that state. Other placements may be lower.", "A learned potential (PET-OMat) gave DFT its first guesses, and found no other low minimum by pushing the atoms around this vacancy. Also relaxed: O3 from a pushed guess, at the same energy (its largest move is O's 1.83 Å and its shortest new contact is P–P at 2.27 Å); O3 from its first guess, 0.11 eV higher (its largest move is P's 0.17 Å and its highest filled level lies about 0.7 eV above the valence band); O5, 0.42 eV higher (its largest move is O's 0.27 Å and its highest filled level lies about 0.8 eV above the valence band); O7, 0.46 eV higher; O6, 0.50 eV higher; O2, 0.55 eV higher; O1, 0.56 eV higher."]}, "run_times": {"this_property": ["The learned potential PET-OMat, relaxations of a supercell with a vacancy (87 atoms, 7 defect positions): 3.9 min on 16 vCPUs (AMD EPYC).", "r²SCAN+U relaxation in a fixed cell, 24 runs (6 k-points, spin-polarised): from 92 s (87 atoms, 5 steps) to 2.8 min (87 atoms, 8 steps) on 16 vCPUs (AMD EPYC), summing to 52 min.", "r²SCAN+U single point, 5 runs (spin-polarised): from 17 s (44 atoms, 12 k-points) to 2.0 min (87 atoms, 18 k-points) on 16 vCPUs (AMD EPYC), summing to 6.3 min.", "Together these used 17 vCPU-hours.", "Its runs, timed or not, include those on the perfect crystal, but not any shared ones behind its element's energy."]}}